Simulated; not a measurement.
{"formula": "KCu2PdBr8", "space_group": "P-1", "property": "band gap", "method": {"name": "HSE06, without phonons or spin–orbit coupling", "program": "dft", "known_error": "We have no test on such magnets, and in our tests on 44 magnetic insulators of 3d metals HSE06 missed the measured gap by 0.7 eV on average."}, "notes": ["Whether the gap is direct is judged in the zone of the magnetic cell, which is twice as large as the crystal's primitive cell and folds its bands.", "The remaining notes are on the crystal's structure and ground state.", "r²SCAN binds monovalent Cu in halides too weakly against divalent Cu and the metal, by 0.3 to 0.5 eV for each Cu atom in our tests against measurement. So it makes the real CuCl, CuBr and CuI unstable, and halides with less Cu too stable.", "Without a U, r²SCAN+rVV10 can turn an insulating oxide or halide with moments into a metal.", "r²SCAN+rVV10 can give a metal moments that are too large, or that the real one lacks, and can choose the wrong order."], "caution": "Some of these results are doubtful; see the notes after them.", "values": {"band_gap_eV": 0.37, "gap_type": "indirect", "least_direct_gap_eV": 0.47, "sizes_of_the_largest_moments_within_atomic_spheres_μB": {"Cu": 0.5, "Pd": 0.42}}, "structure": {"cell": {"a": 5.775, "b": 6.097, "c": 10.388, "alpha": 73.12, "beta": 86.01, "gamma": 86.65}, "sites": [["K", "1a", 0, 0, 0], ["Cu", "2i", 0.4853, 0.4186, 0.678], ["Pd", "1b", 0, 0, 0.5], ["Br", "2i", 0.1925, 0.7202, 0.6972], ["Br", "2i", 0.236, 0.9099, 0.306], ["Br", "2i", 0.2749, 0.3139, 0.5014], ["Br", "2i", 0.4693, 0.301, 0.9134]], "relaxed_in": "r²SCAN+rVV10", "starting_structure": "a calculated one from the Alexandria database"}, "ground_state": {"method": "r²SCAN+rVV10", "program": "dft", "energy_above_hull_meV_per_atom": 93, "band_gap_eV": 0.0, "magnetic_order": "antiferromagnetic"}, "notes_on_the_results": {"notes": ["HSE06's run for the gap ends with other moments than the ground state's: the moment on one Pd goes from 0.01 to 0.42 μB."]}, "run_times": {"this_property": ["HSE06 single point with band energies, 4 runs (24 atoms, 16 k-points, spin-polarised): from 91 s (bands at 9 k-points) to 2.9 min (bands at 15 k-points) on 32 vCPUs (Intel Xeon), summing to 8.2 min.", "PBEsol+U single point (24 atoms, 6 k-points, spin-polarised): 14 s on 4 vCPUs (Intel Xeon).", "HSE06 single point (24 atoms, 16 k-points, spin-polarised): 59 s on 32 vCPUs (Intel Xeon).", "Together these used 4.9 vCPU-hours."]}}